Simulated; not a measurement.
{"material": "amorphous SiO₂/largely crystalline HfO₂ with an oxide layer of 50% In and 50% Nd", "family": "dipole layers between amorphous silica and largely crystalline hafnia", "design": {"dopant": "Nd", "codopant": "In", "share": 50}, "added_cations_1e14_per_cm2": {"In": 3.63, "Nd": 3.63}, "method": "Learned potentials made this structure. NEP89 quenched the two films, and PET-MAD relaxed them, and then, with every mass set to 25 u, melted the middle of the stack at 5000 K, held it at 3200 K for 4.5 ps, cooled it to 1400 K in 9 ps and then to 100 K, and relaxed it. r²SCAN in our DFT code at 500 eV (PAW, Γ point, dipole correction) then relaxed it for up to 12 steps, towards 0.12 eV/Å. Atoms tagged 0 stayed where the potentials put them, and those tagged 2 moved as one body. The undoped stacks' and crystalline oxides' values were calculated beforehand in our DFT code, with the same PAW files. A threshold shift is the vacuum step of a blank, which is the same stack with a layer of HfO₂, less this stack's. The learned potential is poor for open 4f shells, so it melted La in place of Nd, and only the DFT relaxation tells the two apart. There Nd is trivalent, with its 4f electrons held in the core, so their levels are left out of the gap.", "check_against_measurements": "This method missed its check: for six elements, differences between mean shifts were 0.32 V off, where 0.25 was allowed and predicting no change gives 0.44. That supports a large change's direction, and not its size. The other quantities are unchecked. No measured shift was compared for In. No measured shift was compared for Nd.", "limits": "There is no silicon channel, gate metal or fixed charge, and the layer was put at the interface by hand. The potentials have no explicit long-range electrostatics. PET-MAD's energies favour large dipoles more than r²SCAN's do, so it probably exaggerates differences between layers. The slab's free faces can set its gap. The melt's height is fixed by an assumed volume for each oxide, which the added thickness mostly repeats.", "note": "This is one small glass. Its step scatters from glass to glass by 0.6 to 1.2 V, depending on the layer, so only the mean of many is a prediction. A state's shares are as our DFT code divides it among the atoms, and another division would give other shares.", "caution": "Some of these results are doubtful; see the notes after them.", "zero_of_the_shifts": "The blank only adds HfO₂ to HfO₂, which should shift nothing, yet its vacuum step lies 0.26 ± 0.05 V from that of the stack with no layer, for an unknown cause. So the zero of these shifts is unsure by about that much, and those from the blank were mostly more negative than the measured ones.", "threshold_shift_of_all_cells_V": {"mean": -0.443, "standard_error": 0.072, "cells": 127, "mean_from_the_stack_with_no_layer": -0.181}, "r2SCAN": {"vacuum_step_hafnia_less_silica_eV": 0.254, "slab_gap_eV": 2.268, "highest_filled_state_shares": {"O": 0.95, "Si": 0.0, "Hf": 0.05, "Nd": 0.0, "In": 0.0}, "lowest_empty_state_shares": {"O": 0.52, "Si": 0.05, "Hf": 0.01, "Nd": 0.02, "In": 0.41}, "threshold_shift_V": -1.871, "largest_force_left_eV_per_angstrom": 0.097, "dopants": {"In": {"effective_coordination_number": 4.37, "oxygen_bond_angstrom": 2.124, "share_of_its_oxygens_on_Si": 0.53, "share_of_its_oxygens_on_Hf": 0.33}, "Nd": {"effective_coordination_number": 5.06, "oxygen_bond_angstrom": 2.354, "share_of_its_oxygens_on_Si": 0.28, "share_of_its_oxygens_on_Hf": 0.61}}, "Si_O_Si_bridges": 41, "oxygens_on_one_Si": 14, "O_O_bonds": 0}, "structure_from_the_learned_potentials": {"cell_angstrom": [10.5, 10.5, 29.0], "elements": "O O O O Si O Si O O O O O Si O O Si Si Si O Si Si O O O Si O Si O O Si O O O Si O O O O O Si Si O O Si O O O O O Si Si O O O O O O Si Si O Si O O O Si Si O O Si O O Si O O Hf Hf O O O O O O O O O Hf Hf O Hf O Hf Hf Hf Hf O O Hf O Hf O O O O O O O O Hf Hf O Hf Hf Hf O O O Hf O O O O O O Hf O Hf O O O O O O Hf Hf O O O Hf O O O O Hf Hf O O O O O Nd O Nd O In In O O O O Nd In Nd In O", "tags": "10110000110111101011100100001110110111110001000101110100000011100101001011211212112221121211122221221211121222221122222121121111121221211112221211111111111111111111", "positions_angstrom": [[2.141, 4.75, 9.555], [8.443, 6.073, 7.652], [4.678, 9.082, 16.381], [5.627, 0.038, 11.897], [9.724, 2.888, 8.133], [2.887, 0.908, 7.838], [4.263, 3.494, 6.806], [10.034, 6.24, 5.642], [1.091, 9.18, 9.777], [2.124, 3.97, 17.997], [4.219, 4.968, 6.139], [9.198, 6.589, 10.1], [3.512, 1.825, 9.062], [2.533, 7.058, 10.436], [2.71, 1.033, 13.561], [7.697, 0.242, 5.663], [7.677, 4.178, 11.463], [8.454, 5.959, 6.019], [4.836, 1.131, 9.629], [5.449, 5.821, 11.575], [8.333, 6.815, 11.486], [3.634, 6.554, 8.0], [2.22, 6.694, 5.836], [0.346, 3.275, 11.101], [1.938, 1.7, 6.751], [7.77, 4.581, 5.428], [6.352, 8.117, 5.922], [4.83, 7.526, 5.778], [7.693, 4.513, 9.851], [5.209, 10.245, 10.378], [8.311, 2.698, 11.71], [3.028, 2.708, 6.05], [8.929, 8.94, 8.925], [8.831, 5.413, 9.062], [8.655, 2.882, 6.946], [9.335, 1.922, 9.394], [6.693, 6.832, 11.253], [6.118, 4.322, 11.961], [2.492, 4.356, 12.112], [9.707, 2.133, 10.97], [7.491, 9.409, 8.306], [9.236, 10.458, 5.219], [0.541, 7.594, 7.737], [10.016, 8.981, 15.31], [6.641, 9.567, 5.19], [3.904, 3.24, 8.398], [10.012, 4.357, 8.768], [6.557, 9.704, 9.625], [6.643, 8.289, 7.505], [3.25, 5.932, 9.45], [9.237, 1.876, 19.049], [1.98, 8.728, 12.213], [7.672, 0.173, 7.297], [8.757, 9.213, 16.336], [0.144, 10.117, 7.504], [0.609, 8.67, 5.336], [5.844, 3.1, 6.634], [0.024, 8.908, 8.585], [0.727, 7.261, 6.136], [7.322, 1.73, 5.111], [1.892, 3.68, 10.784], [4.51, 6.439, 12.726], [4.629, 5.57, 10.199], [1.306, 0.767, 5.579], [0.179, 10.134, 5.874], [2.377, 8.682, 10.643], [0.671, 2.4, 7.552], [2.577, 2.242, 10.338], [3.73, 6.478, 6.403], [7.495, 7.1, 5.377], [3.812, 9.351, 10.272], [7.357, 3.101, 6.017], [4.989, 5.342, 20.183], [6.534, 5.341, 15.164], [7.429, 7.133, 23.461], [1.098, 3.671, 19.711], [2.155, 10.316, 17.976], [8.577, 1.884, 23.889], [4.849, 7.129, 18.327], [8.903, 3.635, 22.076], [10.229, 1.868, 20.349], [10.253, 8.94, 20.156], [3.326, 5.38, 23.886], [0.929, 3.631, 21.883], [0.89, 8.883, 23.842], [3.709, 8.95, 18.398], [1.131, 0.072, 19.694], [8.578, 8.882, 23.889], [8.917, 5.368, 18.432], [6.178, 3.636, 21.876], [6.561, 9.736, 16.056], [6.294, 3.647, 19.726], [1.1, 7.158, 19.74], [7.429, 3.634, 23.462], [3.332, 8.887, 23.885], [6.136, 8.885, 23.83], [4.768, 8.886, 22.356], [9.81, 3.304, 18.456], [10.02, 8.884, 22.367], [3.332, 1.884, 23.885], [4.672, 0.246, 18.408], [3.648, 3.634, 22.068], [9.797, 0.439, 18.451], [0.938, 8.867, 16.01], [2.31, 7.011, 17.914], [3.653, 7.134, 22.076], [2.246, 5.439, 20.062], [4.768, 1.886, 22.356], [7.432, 0.132, 23.462], [0.888, 1.885, 23.844], [10.02, 1.885, 22.368], [2.182, 3.632, 23.466], [6.192, 0.15, 19.712], [2.272, 6.535, 14.686], [8.901, 7.137, 22.071], [6.132, 5.384, 23.833], [2.182, 7.134, 23.467], [6.179, 7.132, 21.874], [0.931, 7.136, 21.882], [5.001, 8.91, 20.154], [3.652, 0.136, 22.069], [10.16, 7.247, 18.283], [9.634, 5.46, 16.484], [2.187, 0.133, 23.468], [2.112, 1.882, 19.66], [6.361, 7.116, 19.712], [4.819, 3.588, 18.311], [2.306, 8.806, 19.952], [5.265, 1.918, 20.311], [0.884, 5.388, 23.834], [9.933, 10.146, 14.164], [8.574, 5.386, 23.886], [4.766, 5.383, 22.358], [3.611, 5.393, 18.526], [6.136, 1.886, 23.829], [7.513, 5.4, 19.974], [7.534, 8.824, 19.996], [5.777, 4.031, 16.458], [8.78, 8.156, 12.155], [8.905, 0.134, 22.076], [0.93, 0.133, 21.887], [6.18, 0.133, 21.876], [8.849, 8.924, 18.497], [10.016, 5.387, 22.362], [4.917, 2.444, 15.649], [7.168, 10.177, 17.936], [4.191, 5.223, 16.499], [6.79, 8.143, 14.868], [9.779, 7.48, 14.674], [7.893, 10.099, 12.746], [7.674, 1.899, 19.471], [3.207, 1.857, 17.532], [10.227, 5.365, 20.093], [2.382, 6.342, 12.708], [1.101, 0.005, 13.016], [8.531, 5.343, 12.24], [6.618, 0.489, 14.525], [10.049, 0.762, 11.726], [7.286, 4.11, 17.812], [4.727, 1.739, 13.488], [0.864, 6.754, 16.268], [4.611, 7.03, 15.212], [8.117, 6.599, 15.537], [7.661, 7.113, 17.962]]}, "structure_after_r2SCAN": {"cell_angstrom": [10.5, 10.5, 29.0], "elements": "O O O O Si O Si O O O O O Si O O Si Si Si O Si Si O O O Si O Si O O Si O O O Si O O O O O Si Si O O Si O O O O O Si Si O O O O O O Si Si O Si O O O Si Si O O Si O O Si O O Hf Hf O O O O O O O O O Hf Hf O Hf O Hf Hf Hf Hf O O Hf O Hf O O O O O O O O Hf Hf O Hf Hf Hf O O O Hf O O O O O O Hf O Hf O O O O O O Hf Hf O O O Hf O O O O Hf Hf O O O O O Nd O Nd O In In O O O O Nd In Nd In O", "tags": "10110000110111101011100100001110110111110001000101110100000011100101001011211212112221121211122221221211121222221122222121121111121221211112221211111111111111111111", "positions_angstrom": [[2.085, 4.78, 9.504], [8.443, 6.073, 7.652], [4.958, 9.147, 16.236], [5.767, 0.064, 11.908], [9.724, 2.888, 8.133], [2.887, 0.908, 7.838], [4.263, 3.494, 6.806], [10.034, 6.24, 5.642], [1.124, 9.181, 9.746], [2.494, 4.229, 17.881], [4.219, 4.968, 6.139], [9.211, 6.567, 10.09], [3.484, 1.841, 9.083], [2.579, 7.086, 10.417], [2.927, 1.102, 13.371], [7.697, 0.242, 5.663], [7.671, 4.139, 11.431], [8.454, 5.959, 6.019], [4.799, 1.175, 9.707], [5.45, 5.768, 11.504], [8.309, 6.784, 11.455], [3.634, 6.554, 8.0], [2.22, 6.694, 5.836], [0.29, 3.296, 11.086], [1.938, 1.7, 6.751], [7.77, 4.581, 5.428], [6.352, 8.117, 5.922], [4.83, 7.526, 5.778], [7.69, 4.477, 9.816], [5.248, 10.283, 10.416], [8.289, 2.658, 11.685], [3.028, 2.708, 6.05], [8.928, 8.925, 8.906], [8.827, 5.401, 9.06], [8.655, 2.882, 6.946], [9.32, 1.914, 9.37], [6.69, 6.752, 11.127], [6.101, 4.262, 11.92], [2.395, 4.477, 12.068], [9.694, 2.11, 10.95], [7.491, 9.409, 8.306], [9.236, 10.458, 5.219], [0.541, 7.594, 7.737], [10.286, 9.16, 15.195], [6.641, 9.567, 5.19], [3.904, 3.24, 8.398], [10.012, 4.357, 8.768], [6.545, 9.743, 9.586], [6.643, 8.289, 7.505], [3.228, 5.926, 9.441], [9.604, 2.129, 18.905], [2.018, 8.763, 12.193], [7.672, 0.173, 7.297], [9.034, 9.294, 16.238], [0.144, 10.117, 7.504], [0.609, 8.67, 5.336], [5.844, 3.1, 6.634], [0.024, 8.908, 8.585], [0.727, 7.261, 6.136], [7.322, 1.73, 5.111], [1.823, 3.738, 10.764], [4.567, 6.437, 12.661], [4.598, 5.484, 10.16], [1.306, 0.767, 5.579], [0.179, 10.134, 5.874], [2.415, 8.703, 10.629], [0.671, 2.4, 7.552], [2.506, 2.297, 10.305], [3.73, 6.478, 6.403], [7.495, 7.1, 5.377], [3.862, 9.375, 10.297], [7.357, 3.101, 6.017], [5.364, 5.57, 20.054], [6.825, 5.621, 14.996], [7.801, 7.394, 23.33], [1.466, 3.939, 19.59], [2.537, 10.6, 17.861], [8.949, 2.145, 23.757], [5.2, 7.39, 18.287], [9.275, 3.896, 21.944], [10.595, 2.129, 20.204], [10.625, 9.2, 20.019], [3.699, 5.641, 23.755], [1.301, 3.892, 21.752], [1.262, 9.144, 23.71], [4.061, 9.19, 18.284], [1.5, 0.337, 19.573], [8.95, 9.143, 23.758], [9.262, 5.602, 18.306], [6.55, 3.897, 21.745], [6.796, 9.906, 16.041], [6.655, 3.894, 19.594], [1.467, 7.418, 19.633], [7.801, 3.895, 23.331], [3.705, 9.148, 23.754], [6.509, 9.146, 23.699], [5.141, 9.147, 22.224], [10.164, 3.558, 18.31], [10.393, 9.145, 22.235], [3.704, 2.145, 23.754], [5.125, 0.464, 18.128], [4.02, 3.895, 21.937], [10.16, 0.693, 18.306], [1.234, 9.138, 15.84], [2.679, 7.296, 17.821], [4.025, 7.395, 21.944], [2.618, 5.7, 19.953], [5.14, 2.147, 22.224], [7.804, 0.393, 23.331], [1.26, 2.146, 23.712], [10.392, 2.146, 22.236], [2.554, 3.893, 23.334], [6.559, 0.408, 19.573], [2.596, 6.705, 14.68], [9.273, 7.398, 21.939], [6.504, 5.646, 23.702], [2.554, 7.395, 23.335], [6.551, 7.393, 21.743], [1.303, 7.398, 21.751], [5.355, 9.221, 20.016], [4.024, 0.398, 21.938], [10.538, 7.49, 18.153], [9.942, 5.73, 16.352], [2.559, 0.394, 23.336], [2.49, 2.149, 19.564], [6.734, 7.363, 19.611], [5.176, 3.841, 18.166], [2.669, 9.074, 19.839], [5.608, 2.163, 20.144], [1.256, 5.649, 23.703], [10.063, 10.342, 14.09], [8.947, 5.648, 23.754], [5.138, 5.644, 22.226], [3.982, 5.659, 18.425], [6.508, 2.148, 23.698], [7.888, 5.631, 19.855], [7.901, 9.076, 19.893], [6.09, 4.283, 16.313], [8.717, 8.125, 12.125], [9.277, 0.395, 21.945], [1.303, 0.394, 21.755], [6.552, 0.394, 21.745], [9.21, 9.164, 18.399], [10.388, 5.648, 22.23], [5.096, 2.747, 15.52], [7.577, 10.426, 17.825], [4.58, 5.541, 16.403], [7.112, 8.441, 14.654], [10.122, 7.682, 14.493], [8.001, 10.078, 12.85], [8.043, 2.159, 19.332], [3.611, 2.13, 17.512], [10.598, 5.619, 19.95], [2.417, 6.432, 12.729], [1.255, 0.132, 12.977], [8.508, 5.31, 12.203], [6.75, 0.665, 14.528], [10.084, 0.74, 11.666], [7.615, 4.378, 17.654], [4.956, 1.809, 13.467], [1.209, 7.015, 16.218], [4.938, 7.202, 14.983], [8.44, 6.849, 15.39], [7.997, 7.36, 17.872]]}, "notes_on_the_results": {"known_limit": "Where our DFT code holds a lanthanide's 4f shell in the core, it uses pslibrary's PAW files with an added f projector. That projector was set by agreement with VASP, so a repeat in VASP isn't wholly independent. "}, "run_times": ["melt and quench of 2 cells with the learned potential PET-MAD, 64 runs (164 atoms): 2,757 to 4,960 s each on 4 vCPUs (AMD EPYC, Intel Xeon).", "r²SCAN relaxation in our DFT code, 127 runs (164 atoms): 118 to 1,465 s each on 16 vCPUs (AMD EPYC, Intel Xeon).", "HSE06 single point in our DFT code, 4 runs (164 atoms): 840 to 1,235 s each on 16 vCPUs (Intel Xeon)."]}